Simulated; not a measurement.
{"formula": "Rb2TiCl4F2", "space_group": "C2/m", "property": "spin–orbit splittings at the band edges", "method": {"name": "r²SCAN with spin–orbit coupling", "program": "dft", "known_error": "In our tests on 11 semiconductors with no atom heavier than tellurium, r²SCAN's split-off energies were typically 5% under the measured ones (in Carrier and Wei, arXiv:cond-mat/0403409), while its gaps are usually too narrow, and its spin splittings have had only one test against measurement (Sakano et al., arXiv:1205.3005)."}, "notes": ["The bands, and so the gap, were made self-consistent with spin–orbit coupling, with no atom moved.", "The crystal has an inversion, which with time reversal keeps every level twofold, so no band's spins are split.", "Coordinates of k are in the reciprocal axes of the conventional cell.", "The remaining notes are on the crystal's structure and ground state.", "The gap of a halide in r²SCAN+rVV10 is typically 25 to 35% too narrow, by our tests."], "values": {"r²SCAN_gap_without_the_coupling_eV": 2.44, "r²SCAN_gap_with_the_coupling_eV": 2.44, "valence_top_at": "Γ", "conduction_bottom_at": "zone-boundary point k = (1, 0, −0.5)", "valence_spin_splitting_meV": 0, "valence_spin_splitting_coefficient_α_eV_Å": 0, "conduction_spin_splitting_meV": 0, "conduction_spin_splitting_coefficient_α_eV_Å": 0}, "structure": {"cell": {"a": 9.174, "b": 9.836, "c": 6.676, "beta": 132.98}, "sites": [["Rb", "4g", 0, 0.2153, 0], ["Ti", "2c", 0, 0, 0.5], ["Cl", "4h", 0, 0.2413, 0.5], ["Cl", "4i", 0.2847, 0, 0.9747], ["F", "4i", 0.1535, 0, 0.4156]], "relaxed_in": "r²SCAN+rVV10", "starting_structure": "a calculated one, made by putting other elements into a structure from the Materials Project or the Crystallography Open Database and relaxing it with the learned potential PET-OMat"}, "ground_state": {"method": "r²SCAN+rVV10", "program": "dft", "energy_above_hull_meV_per_atom": 19, "magnetic_order": "none"}, "notes_on_the_results": {"notes": ["Without the coupling, neither edge is a threefold level that lies clear of the other bands, so no split-off energy is given."]}, "run_times": {"this_property": ["r²SCAN single point, 2 runs (9 atoms): 10 s (48 k-points) and 21 s (192 k-points) on 4 vCPUs (Intel Xeon).", "r²SCAN single point with band energies, 2 runs (9 atoms, 48 k-points): 7 s (bands at 10 k-points) and 15 s (bands at 68 k-points) on 4 vCPUs (Intel Xeon).", "r²SCAN+SOC single point with band energies (9 atoms, 48 k-points, with a search for the band edges over many further k-points): 9 s on 16 vCPUs (Intel Xeon).", "Together these used 5.9 vCPU-minutes."]}}